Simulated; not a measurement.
{"formula": "AgInGeSe4", "space_group": "I-4", "property": "electronic permittivity and Born charges", "method": {"name": "HSE06 perturbation theory, with the ions held, on the structure from r²SCAN+rVV10", "program": "dft", "known_error": "In our tests of HSE06 on 19 crystals without moments, the electronic permittivity was typically 2% from the measured one, and at worst 35% too low."}, "notes": ["The indices and the reflectance, at normal incidence, hold well below the gap and above the vibrations, and the polarisability is by Clausius and Mossotti's relation. A single permittivity is a mean over directions, and the single index and the reflectance follow from the mean electronic permittivity. The principal indices are listed lowest first, and the birefringence is their spread.", "Tensors have x along a and y in the plane of a and b, and a Born tensor is that of the atom at its site's listed position, with a row for each direction of the field.", "The structure's stability wasn't tested in HSE06.", "The remaining notes are on the crystal's structure and ground state.", "r²SCAN+rVV10 puts Cu's and Ag's filled d levels too high, so such a compound's gap is typically 0.6 to 1.1 eV too narrow, and can close."], "caution": "Some of these results are doubtful; see the notes after them.", "values": {"electronic_permittivity": 6.58, "refractive_index": 2.56, "principal_refractive_indices": [2.558, 2.558, 2.577], "birefringence": 0.019, "reflectance_below_the_gap": 0.193, "electronic_polarisability_Å3_per_formula_unit": 29.7, "electronic_permittivity_tensor": [[6.55, 0, 0], [0, 6.55, 0], [0, 0, 6.64]], "born_charges_e": [{"site": "Ag", "mean": 1.1, "tensor": [[1.17, 0.03, 0], [-0.03, 1.17, 0], [0, 0, 0.96]]}, {"site": "In", "mean": 2.92, "tensor": [[2.84, -0.78, 0], [0.78, 2.84, 0], [0, 0, 3.08]]}, {"site": "Ge", "mean": 2.72, "tensor": [[2.68, 0.52, 0], [-0.52, 2.68, 0], [0, 0, 2.81]]}, {"site": "Se", "mean": -1.69, "tensor": [[-1.4, -0.02, -0.13], [-0.13, -1.94, 0.65], [-0.36, 0.73, -1.71]]}]}, "structure": {"cell": {"a": 6.02, "c": 10.547}, "sites": [["Ag", "2a", 0, 0, 0], ["In", "2b", 0, 0, 0.5], ["Ge", "2c", 0, 0.5, 0.25], ["Se", "8g", 0.2435, 0.2524, 0.356]], "relaxed_in": "r²SCAN+rVV10", "starting_structure": "a calculated one from the Alexandria database"}, "ground_state": {"method": "r²SCAN+rVV10", "program": "dft", "energy_above_hull_meV_per_atom": 19, "magnetic_order": "none"}, "notes_on_the_results": {"notes": ["Where the gap without exact exchange is narrow or closed, as it is here, HSE06's electronic permittivity can be far off.", "The remaining notes are on the crystal's structure and ground state.", "The crystal lies 19 meV per atom above another structure of this formula, one from the Materials Project in space group I-4 too but with its atoms arranged differently."]}, "run_times": {"this_property": ["HSE06 single point (7 atoms, 4×4×4 k-mesh): 31 s on 16 vCPUs (AMD EPYC).", "HSE06 DFPT permittivity and Born charges with their ground state (7 atoms, 4×4×4 k-mesh, further k-points of its own for the field's response): 3.4 min on 32 vCPUs (Intel Xeon).", "Together these used 1.9 vCPU-hours."]}}